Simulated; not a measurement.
{"material": "monolayer MoSe₂ on TaC(100)", "family": "contacts to monolayer semiconductors", "design": {"channel": "MoSe2", "contact": "TaC", "face": null}, "system": "monolayer MoSe₂ on TaC(100)", "channel": "MoSe₂", "contact": "TaC", "contact_structure": "rock salt", "contact_face": "(100)", "method": "One unstrained sheet on a slab of the contact, relaxed in r²SCAN+rVV10 by our DFT code, with 0.1 eV of Gaussian smearing, from a structure that the learned potential PET-MAD had chosen and relaxed. The free sheet's HSE06 band edges, with spin–orbit shifts from r²SCAN in VASP, are placed by the electrostatic potential at the sheet's innermost atoms. The values are the cells' weighted mean.", "check_against_measurements": {"summary": "Against published spectra of 18 monolayers on clean conductors (such as those of Bruix et al.), hole barriers were 0.20 eV off (root mean square, and 0.64 at worst), and the change from one channel to another 0.13 eV off, while three monolayer transistors' electron barriers (Xing et al. and Liu et al.) were 0.16 to 0.63 eV under the calculated ones. The change from one contact to another is much less sure: in those spectra it was 0.23 eV off, no better than predicting no change (0.20), and in devices, mostly of thicker flakes that were calculated as one sheet, it was 0.34 eV off against 0.42, a gain that rests on one laboratory's series, with only 5 of 14 large calculated changes measured at half their size or more. One more measured contact gave no result, as its relaxation didn't settle. A later comparison, with one spectrum each of MoSSe, WSSe, PtTe₂, phosphorene, arsenene and PbI₂ (such as that of Sakano et al.), was worse: their hole barriers were 0.38 eV off (0.73 for phosphorene), and a change of channel 0.41 eV, against 0.73 for predicting none. Beyond those, only the dichalcogenides of Mo and W, PtSe₂, InSe and GaSe were compared. The other properties, the metallic compounds and most of the other contacts weren't.", "properties": {"electron barrier": {"bar": "missed, with an error of 0.23 eV in a change of contact in spectra, against 0.20 for predicting no change, though it met the bar in devices and, over all the spectra, for a change of channel", "least_change_taken_as_resolved": "0.45 eV"}, "hole barrier": {"bar": "missed, with an error of 0.23 eV in a change of contact in spectra, against 0.20 for predicting no change, though it met the bar in devices and, over all the spectra, for a change of channel", "least_change_taken_as_resolved": "0.45 eV"}}, "failed": {"a barrier's change between two contacts, against spectra": "an error in a change of 0.23 eV, against a bar of 0.40 and 0.20 for predicting no change, though it beat that against devices"}}, "limits": "This is an ideal, clean and static contact to an undoped sheet, unlike a metal that is evaporated straight onto one. The free sheet's edges are moved rigidly, which leaves out the contact's screening of the gap and the mixing of their states. Barriers read from transistors can be far lower. Only pure Fe, Co and Ni have spin, and no charge density wave is looked for, though a contact's free top layer can relax into one. The sheet can shift one thin slab's work function by up to about 0.3 eV.", "caution": "Some of these results are doubtful; see the notes after them.", "definitions": "The electron barrier is the sheet's conduction edge less the Fermi level, and the hole barrier the Fermi level less its valence edge. The spacing is between the two facing planes of atoms. The work of separation parts the two without letting either relax.", "free_sheet": {"structure": "2H", "lattice_A": [3.304, 3.304], "ionisation_energy_eV": 5.622, "electron_affinity_eV": 3.817}, "values": {"electron_barrier_eV": 0.309, "hole_barrier_eV": 1.496, "work_function_of_slab_underside_eV": 3.646, "vacuum_level_change_on_adding_sheet_eV": 0.482, "rigid_work_of_separation_J_per_m2": 0.652, "spacing_between_outer_planes_A": 3.072}, "cells": [{"contact_thickness": "4 planes", "contact_strains": [0.0301, -0.0088], "area_A2": 141.78, "weight": 0.5, "values": {"electron_barrier_eV": 0.291, "hole_barrier_eV": 1.514, "work_function_of_slab_underside_eV": 3.602, "vacuum_level_change_on_adding_sheet_eV": 0.508, "rigid_work_of_separation_J_per_m2": 0.636, "spacing_between_outer_planes_A": 3.1}, "largest_force_eV_per_A": 0.01, "structure_from_learned_potential": {"cell_A": [[-4.955, -8.583, 0.0], [11.563, -8.583, 0.0], [0.0, 0.0, 27.449]], "symbols": ["Mo", "Se", "Se", "Mo", "Se", "Se", "Mo", "Se", "Se", "Mo", "Se", "Se", "Mo", "Se", "Se", "Mo", "Se", "Se", "Mo", "Se", "Se", "Mo", "Se", "Se", "Mo", "Se", "Se", "Mo", "Se", "Se", "Mo", "Se", "Se", "Mo", "Se", "Se", "Mo", "Se", "Se", "Mo", "Se", "Se", "Mo", "Se", "Se", "Ta", "Ta", "Ta", "Ta", "Ta", "Ta", "Ta", "Ta", "Ta", "Ta", "Ta", "Ta", "Ta", "Ta", "C", "C", "C", "C", "C", "C", "C", "C", "C", "C", "C", "C", "C", "C", "Ta", "Ta", "Ta", "Ta", "Ta", "Ta", "Ta", "Ta", "Ta", "Ta", "Ta", "Ta", "Ta", "Ta", "C", "C", "C", "C", "C", "C", "C", "C", "C", "C", "C", "C", "C", "C", "Ta", "Ta", "Ta", "Ta", "Ta", "Ta", "Ta", "Ta", "Ta", "Ta", "Ta", "Ta", "Ta", "Ta", "C", "C", "C", "C", "C", "C", "C", "C", "C", "C", "C", "C", "C", "C", "Ta", "Ta", "Ta", "Ta", "Ta", "Ta", "Ta", "Ta", "Ta", "Ta", "Ta", "Ta", "Ta", "Ta", "C", "C", "C", "C", "C", "C", "C", "C", "C", "C", "C", "C", "C", "C"], "positions_A": [[-0.007, -19.191, 18.777], [-0.013, -17.291, 20.441], [-0.024, -17.28, 17.125], [-1.68, -16.356, 18.778], [-1.704, -14.443, 20.433], [-1.669, -14.461, 17.128], [-3.336, -13.502, 18.738], [-3.343, -11.575, 20.371], [-3.294, -11.62, 17.064], [4.928, -22.068, 18.695], [4.955, -20.156, 20.35], [4.948, -20.16, 17.043], [3.302, -19.185, 18.711], [3.317, -17.293, 20.386], [3.266, -17.253, 17.063], [1.632, -16.332, 18.768], [1.634, -14.439, 20.448], [1.62, -14.415, 17.146], [-0.031, -13.492, 18.794], [-0.044, -11.571, 20.432], [0.008, -11.612, 17.126], [-1.671, -10.64, 18.726], [-1.702, -8.717, 20.359], [-1.665, -8.753, 17.03], [6.598, -19.204, 18.679], [6.597, -17.299, 20.336], [6.576, -17.287, 17.0], [4.94, -16.326, 18.7], [4.961, -14.444, 20.398], [4.908, -14.387, 17.09], [3.282, -13.469, 18.786], [3.298, -11.566, 20.449], [3.295, -11.565, 17.147], [1.633, -10.632, 18.786], [1.6, -8.712, 20.423], [1.642, -8.746, 17.106], [-0.033, -7.782, 18.717], [-0.051, -5.868, 20.373], [-0.024, -5.882, 17.067], [8.233, -16.348, 18.668], [8.243, -14.452, 20.351], [8.216, -14.419, 17.041], [6.587, -13.464, 18.724], [6.628, -11.568, 20.397], [6.588, -11.542, 17.094], [-1.761, -9.188, 13.62], [-1.168, -6.128, 13.61], [-0.6, -3.065, 13.611], [0.001, -0.0, 13.624], [1.423, -9.802, 13.61], [2.014, -6.74, 13.608], [2.591, -3.672, 13.611], [4.018, -13.494, 13.61], [4.6, -10.424, 13.608], [5.191, -7.361, 13.609], [5.783, -4.29, 13.612], [7.208, -14.104, 13.611], [7.778, -11.041, 13.61], [8.371, -7.979, 13.614], [9.67, -9.815, 13.801], [5.31, -15.334, 13.796], [5.892, -12.269, 13.795], [6.484, -9.203, 13.802], [1.297, -1.836, 13.797], [-3.065, -7.357, 13.797], [9.083, -12.877, 13.795], [3.9, -5.514, 13.793], [-0.473, -11.03, 13.794], [0.124, -7.964, 13.799], [0.714, -4.9, 13.795], [7.081, -6.136, 13.795], [2.709, -11.651, 13.792], [3.305, -8.582, 13.798], [1.298, -1.839, 11.462], [-3.068, -7.357, 11.462], [9.085, -12.875, 11.462], [9.675, -9.809, 11.462], [-0.472, -11.036, 11.462], [0.118, -7.97, 11.462], [0.708, -4.905, 11.462], [7.079, -6.131, 11.462], [2.714, -11.649, 11.462], [3.304, -8.583, 11.462], [3.894, -5.518, 11.462], [5.31, -15.327, 11.462], [5.899, -12.262, 11.462], [6.489, -9.196, 11.462], [7.787, -11.036, 11.556], [8.377, -7.97, 11.556], [4.012, -13.488, 11.556], [4.602, -10.422, 11.556], [-0.59, -3.065, 11.556], [-4.956, -8.583, 11.556], [7.197, -14.101, 11.556], [2.006, -6.744, 11.556], [2.596, -3.678, 11.556], [-1.77, -9.196, 11.556], [-1.18, -6.131, 11.556], [5.192, -7.357, 11.556], [0.826, -12.875, 11.556], [1.416, -9.809, 11.556], [-0.59, -3.065, 9.356], [-4.956, -8.583, 9.356], [7.197, -14.101, 9.356], [7.787, -11.036, 9.356], [2.596, -3.678, 9.356], [-1.77, -9.196, 9.356], [-1.18, -6.131, 9.356], [5.192, -7.357, 9.356], [5.781, -4.292, 9.356], [1.416, -9.809, 9.356], [2.006, -6.744, 9.356], [8.377, -7.97, 9.356], [4.012, -13.488, 9.356], [4.602, -10.422, 9.356], [5.899, -12.262, 9.248], [6.489, -9.196, 9.248], [7.079, -6.131, 9.248], [2.714, -11.649, 9.248], [9.085, -12.875, 9.248], [9.675, -9.809, 9.248], [5.31, -15.327, 9.248], [0.118, -7.97, 9.248], [0.708, -4.905, 9.248], [1.298, -1.839, 9.248], [-3.068, -7.357, 9.248], [3.304, -8.583, 9.248], [3.894, -5.518, 9.248], [-0.472, -11.036, 9.248], [9.085, -12.875, 7.205], [9.675, -9.809, 7.205], [5.31, -15.327, 7.205], [5.899, -12.262, 7.205], [0.708, -4.905, 7.205], [1.298, -1.839, 7.205], [-3.068, -7.357, 7.205], [3.304, -8.583, 7.205], [3.894, -5.518, 7.205], [-0.472, -11.036, 7.205], [0.118, -7.97, 7.205], [6.489, -9.196, 7.205], [7.079, -6.131, 7.205], [2.714, -11.649, 7.205], [4.012, -13.488, 7.0], [4.602, -10.422, 7.0], [5.192, -7.357, 7.0], [5.781, -4.292, 7.0], [7.197, -14.101, 7.0], [7.787, -11.036, 7.0], [8.377, -7.97, 7.0], [-1.77, -9.196, 7.0], [-1.18, -6.131, 7.0], [-0.59, -3.065, 7.0], [11.563, -8.583, 7.0], [1.416, -9.809, 7.0], [2.006, -6.744, 7.0], [2.596, -3.678, 7.0]]}, "structure_after_dft": {"cell_A": [[-4.955, -8.583, 0.0], [11.563, -8.583, 0.0], [0.0, 0.0, 27.449]], "symbols": ["Mo", "Se", "Se", "Mo", "Se", "Se", "Mo", "Se", "Se", "Mo", "Se", "Se", "Mo", "Se", "Se", "Mo", "Se", "Se", "Mo", "Se", "Se", "Mo", "Se", "Se", "Mo", "Se", "Se", "Mo", "Se", "Se", "Mo", "Se", "Se", "Mo", "Se", "Se", "Mo", "Se", "Se", "Mo", "Se", "Se", "Mo", "Se", "Se", "Ta", "Ta", "Ta", "Ta", "Ta", "Ta", "Ta", "Ta", "Ta", "Ta", "Ta", "Ta", "Ta", "Ta", "C", "C", "C", "C", "C", "C", "C", "C", "C", "C", "C", "C", "C", "C", "Ta", "Ta", "Ta", "Ta", "Ta", "Ta", "Ta", "Ta", "Ta", "Ta", "Ta", "Ta", "Ta", "Ta", "C", "C", "C", "C", "C", "C", "C", "C", "C", "C", "C", "C", "C", "C", "Ta", "Ta", "Ta", "Ta", "Ta", "Ta", "Ta", "Ta", "Ta", "Ta", "Ta", "Ta", "Ta", "Ta", "C", "C", "C", "C", "C", "C", "C", "C", "C", "C", "C", "C", "C", "C", "Ta", "Ta", "Ta", "Ta", "Ta", "Ta", "Ta", "Ta", "Ta", "Ta", "Ta", "Ta", "Ta", "Ta", "C", "C", "C", "C", "C", "C", "C", "C", "C", "C", "C", "C", "C", "C"], "positions_A": [[0.013, -19.172, 18.589], [-0.003, -17.278, 20.246], [-0.017, -17.26, 16.917], [-1.686, -16.364, 18.588], [-1.732, -14.452, 20.243], [-1.673, -14.484, 16.93], [-3.345, -13.517, 18.524], [-3.347, -11.582, 20.147], [-3.257, -11.653, 16.826], [4.928, -22.06, 18.452], [4.976, -20.149, 20.104], [4.98, -20.15, 16.783], [3.329, -19.157, 18.48], [3.347, -17.279, 20.162], [3.271, -17.205, 16.825], [1.644, -16.319, 18.575], [1.637, -14.438, 20.272], [1.612, -14.394, 16.963], [-0.038, -13.501, 18.625], [-0.052, -11.571, 20.249], [0.034, -11.642, 16.936], [-1.665, -10.655, 18.514], [-1.713, -8.716, 20.124], [-1.66, -8.783, 16.793], [6.619, -19.202, 18.437], [6.611, -17.292, 20.086], [6.58, -17.273, 16.757], [4.949, -16.301, 18.47], [4.984, -14.433, 20.189], [4.882, -14.336, 16.874], [3.285, -13.454, 18.614], [3.318, -11.55, 20.271], [3.308, -11.552, 16.964], [1.638, -10.636, 18.611], [1.582, -8.708, 20.224], [1.649, -8.781, 16.893], [-0.039, -7.797, 18.49], [-0.075, -5.874, 20.142], [-0.04, -5.903, 16.825], [8.238, -16.34, 18.421], [8.247, -14.443, 20.109], [8.186, -14.394, 16.793], [6.592, -13.435, 18.506], [6.668, -11.546, 20.181], [6.604, -11.503, 16.867], [-1.759, -9.177, 13.723], [-1.15, -6.124, 13.696], [-0.617, -3.067, 13.701], [-0.005, -0.005, 13.729], [1.421, -9.79, 13.699], [2.026, -6.732, 13.688], [2.584, -3.663, 13.702], [4.024, -13.504, 13.696], [4.585, -10.428, 13.683], [5.191, -7.363, 13.692], [5.784, -4.285, 13.693], [7.221, -14.112, 13.702], [7.757, -11.051, 13.69], [8.363, -7.991, 13.715], [9.665, -9.818, 13.828], [5.311, -15.342, 13.825], [5.886, -12.276, 13.826], [6.48, -9.208, 13.832], [1.293, -1.831, 13.824], [-3.062, -7.359, 13.827], [9.082, -12.881, 13.824], [3.908, -5.508, 13.824], [-0.475, -11.021, 13.825], [0.127, -7.958, 13.831], [0.719, -4.893, 13.824], [7.085, -6.139, 13.824], [2.704, -11.649, 13.826], [3.306, -8.578, 13.832], [1.298, -1.839, 11.538], [-3.068, -7.357, 11.538], [9.085, -12.875, 11.538], [9.675, -9.809, 11.538], [-0.472, -11.036, 11.538], [0.118, -7.97, 11.538], [0.708, -4.905, 11.538], [7.079, -6.131, 11.538], [2.714, -11.649, 11.538], [3.304, -8.583, 11.538], [3.894, -5.518, 11.538], [5.31, -15.327, 11.538], [5.899, -12.262, 11.538], [6.489, -9.196, 11.538], [7.787, -11.036, 11.65], [8.377, -7.97, 11.65], [4.012, -13.488, 11.65], [4.602, -10.422, 11.65], [-0.59, -3.065, 11.65], [-4.956, -8.583, 11.65], [7.197, -14.101, 11.65], [2.006, -6.744, 11.65], [2.596, -3.678, 11.65], [-1.77, -9.196, 11.65], [-1.18, -6.131, 11.65], [5.192, -7.357, 11.65], [0.826, -12.875, 11.65], [1.416, -9.809, 11.65], [-0.59, -3.065, 9.453], [-4.956, -8.583, 9.453], [7.197, -14.101, 9.453], [7.787, -11.036, 9.453], [2.596, -3.678, 9.453], [-1.77, -9.196, 9.453], [-1.18, -6.131, 9.453], [5.192, -7.357, 9.453], [5.781, -4.292, 9.453], [1.416, -9.809, 9.453], [2.006, -6.744, 9.453], [8.377, -7.97, 9.453], [4.012, -13.488, 9.453], [4.602, -10.422, 9.453], [5.899, -12.262, 9.326], [6.489, -9.196, 9.326], [7.079, -6.131, 9.326], [2.714, -11.649, 9.326], [9.085, -12.875, 9.326], [9.675, -9.809, 9.326], [5.31, -15.327, 9.326], [0.118, -7.97, 9.326], [0.708, -4.905, 9.326], [1.298, -1.839, 9.326], [-3.068, -7.357, 9.326], [3.304, -8.583, 9.326], [3.894, -5.518, 9.326], [-0.472, -11.036, 9.326], [9.085, -12.875, 7.294], [9.675, -9.809, 7.294], [5.31, -15.327, 7.294], [5.899, -12.262, 7.294], [0.708, -4.905, 7.294], [1.298, -1.839, 7.294], [-3.068, -7.357, 7.294], [3.304, -8.583, 7.294], [3.894, -5.518, 7.294], [-0.472, -11.036, 7.294], [0.118, -7.97, 7.294], [6.489, -9.196, 7.294], [7.079, -6.131, 7.294], [2.714, -11.649, 7.294], [4.012, -13.488, 7.119], [4.602, -10.422, 7.119], [5.192, -7.357, 7.119], [5.781, -4.292, 7.119], [7.197, -14.101, 7.119], [7.787, -11.036, 7.119], [8.377, -7.97, 7.119], [-1.77, -9.196, 7.119], [-1.18, -6.131, 7.119], [-0.59, -3.065, 7.119], [11.563, -8.583, 7.119], [1.416, -9.809, 7.119], [2.006, -6.744, 7.119], [2.596, -3.678, 7.119]]}}, {"contact_thickness": "5 planes", "contact_strains": [0.0301, -0.0088], "area_A2": 141.78, "weight": 0.5, "values": {"electron_barrier_eV": 0.327, "hole_barrier_eV": 1.478, "work_function_of_slab_underside_eV": 3.689, "vacuum_level_change_on_adding_sheet_eV": 0.457, "rigid_work_of_separation_J_per_m2": 0.669, "spacing_between_outer_planes_A": 3.044}, "largest_force_eV_per_A": 0.009, "structure_from_learned_potential": {"cell_A": [[-4.955, -8.583, 0.0], [11.563, -8.583, 0.0], [0.0, 0.0, 29.68]], "symbols": ["Mo", "Se", "Se", "Mo", "Se", "Se", "Mo", "Se", "Se", "Mo", "Se", "Se", "Mo", "Se", "Se", "Mo", "Se", "Se", "Mo", "Se", "Se", "Mo", "Se", "Se", "Mo", "Se", "Se", "Mo", "Se", "Se", "Mo", "Se", "Se", "Mo", "Se", "Se", "Mo", "Se", "Se", "Mo", "Se", "Se", "Mo", "Se", "Se", "Ta", "Ta", "Ta", "Ta", "Ta", "Ta", "Ta", "Ta", "Ta", "Ta", "Ta", "Ta", "Ta", "Ta", "C", "C", "C", "C", "C", "C", "C", "C", "C", "C", "C", "C", "C", "C", "Ta", "Ta", "Ta", "Ta", "Ta", "Ta", "Ta", "Ta", "Ta", "Ta", "Ta", "Ta", "Ta", "Ta", "C", "C", "C", "C", "C", "C", "C", "C", "C", "C", "C", "C", "C", "C", "Ta", "Ta", "Ta", "Ta", "Ta", "Ta", "Ta", "Ta", "Ta", "Ta", "Ta", "Ta", "Ta", "Ta", "C", "C", "C", "C", "C", "C", "C", "C", "C", "C", "C", "C", "C", "C", "Ta", "Ta", "Ta", "Ta", "Ta", "Ta", "Ta", "Ta", "Ta", "Ta", "Ta", "Ta", "Ta", "Ta", "C", "C", "C", "C", "C", "C", "C", "C", "C", "C", "C", "C", "C", "C", "Ta", "Ta", "Ta", "Ta", "Ta", "Ta", "Ta", "Ta", "Ta", "Ta", "Ta", "Ta", "Ta", "Ta", "C", "C", "C", "C", "C", "C", "C", "C", "C", "C", "C", "C", "C", "C"], "positions_A": [[1.316, -12.749, 20.973], [1.322, -10.856, 22.646], [1.284, -10.824, 19.33], [-0.359, -9.909, 21.013], [-0.369, -8.005, 22.68], [-0.357, -8.005, 19.378], [-2.018, -7.065, 21.003], [-2.032, -5.139, 22.636], [-1.976, -5.188, 19.326], [6.244, -15.644, 20.947], [6.251, -13.721, 22.587], [6.276, -13.751, 19.276], [4.617, -12.757, 20.917], [4.624, -10.861, 22.587], [4.585, -10.828, 19.257], [2.953, -9.89, 20.965], [2.969, -8.005, 22.657], [2.932, -7.96, 19.353], [1.293, -7.046, 21.028], [1.293, -5.133, 22.678], [1.317, -5.154, 19.374], [-0.355, -4.205, 20.992], [-0.39, -2.282, 22.626], [-0.347, -2.319, 19.306], [7.91, -12.782, 20.929], [7.891, -10.867, 22.576], [7.902, -10.88, 19.242], [6.252, -9.901, 20.91], [6.271, -8.012, 22.602], [6.23, -7.964, 19.296], [4.603, -7.028, 20.986], [4.634, -5.13, 22.655], [4.606, -5.112, 19.352], [2.957, -4.184, 21.018], [2.936, -2.276, 22.672], [2.951, -2.286, 19.357], [1.286, -1.345, 20.986], [1.263, 0.571, 22.639], [1.3, 0.548, 19.334], [9.545, -9.924, 20.924], [9.542, -8.016, 22.591], [9.547, -8.012, 19.286], [7.904, -7.038, 20.937], [7.939, -5.133, 22.599], [7.912, -5.121, 19.292], [-1.766, -9.195, 15.833], [-1.181, -6.126, 15.835], [-0.58, -3.057, 15.838], [0.01, 0.004, 15.834], [1.413, -9.817, 15.835], [2.01, -6.746, 15.835], [2.598, -3.675, 15.833], [4.001, -13.492, 15.836], [4.599, -10.429, 15.844], [5.2, -7.363, 15.834], [5.774, -4.297, 15.834], [7.19, -14.098, 15.836], [7.793, -11.032, 15.847], [8.388, -7.97, 15.835], [9.681, -9.804, 16.029], [5.311, -15.325, 16.026], [5.897, -12.264, 16.029], [6.49, -9.2, 16.026], [1.303, -1.834, 16.029], [-3.06, -7.352, 16.025], [9.085, -12.87, 16.025], [3.886, -5.524, 16.024], [-0.474, -11.039, 16.03], [0.122, -7.971, 16.023], [0.705, -4.903, 16.023], [7.073, -6.137, 16.026], [2.708, -11.657, 16.032], [3.304, -8.591, 16.024], [1.298, -1.839, 13.701], [-3.068, -7.357, 13.701], [9.085, -12.875, 13.701], [9.675, -9.809, 13.701], [-0.472, -11.036, 13.701], [0.118, -7.97, 13.701], [0.708, -4.905, 13.701], [7.079, -6.131, 13.701], [2.714, -11.649, 13.701], [3.304, -8.583, 13.701], [3.894, -5.518, 13.701], [5.31, -15.327, 13.701], [5.899, -12.262, 13.701], [6.489, -9.196, 13.701], [7.787, -11.036, 13.765], [8.377, -7.97, 13.765], [4.012, -13.488, 13.765], [4.602, -10.422, 13.765], [-0.59, -3.065, 13.765], [-4.956, -8.583, 13.765], [7.197, -14.101, 13.765], [2.006, -6.744, 13.765], [2.596, -3.678, 13.765], [-1.77, -9.196, 13.765], [-1.18, -6.131, 13.765], [5.192, -7.357, 13.765], [0.826, -12.875, 13.765], [1.416, -9.809, 13.765], [-0.59, -3.065, 11.514], [-4.956, -8.583, 11.514], [7.197, -14.101, 11.514], [7.787, -11.036, 11.514], [2.596, -3.678, 11.514], [-1.77, -9.196, 11.514], [-1.18, -6.131, 11.514], [5.192, -7.357, 11.514], [5.781, -4.292, 11.514], [1.416, -9.809, 11.514], [2.006, -6.744, 11.514], [8.377, -7.97, 11.514], [4.012, -13.488, 11.514], [4.602, -10.422, 11.514], [5.899, -12.262, 11.518], [6.489, -9.196, 11.518], [7.079, -6.131, 11.518], [2.714, -11.649, 11.518], [9.085, -12.875, 11.518], [9.675, -9.809, 11.518], [5.31, -15.327, 11.518], [0.118, -7.97, 11.518], [0.708, -4.905, 11.518], [1.298, -1.839, 11.518], [-3.068, -7.357, 11.518], [3.304, -8.583, 11.518], [3.894, -5.518, 11.518], [-0.472, -11.036, 11.518], [9.085, -12.875, 9.348], [9.675, -9.809, 9.348], [5.31, -15.327, 9.348], [5.899, -12.262, 9.348], [0.708, -4.905, 9.348], [1.298, -1.839, 9.348], [-3.068, -7.357, 9.348], [3.304, -8.583, 9.348], [3.894, -5.518, 9.348], [-0.472, -11.036, 9.348], [0.118, -7.97, 9.348], [6.489, -9.196, 9.348], [7.079, -6.131, 9.348], [2.714, -11.649, 9.348], [4.012, -13.488, 9.267], [4.602, -10.422, 9.267], [5.192, -7.357, 9.267], [5.781, -4.292, 9.267], [7.197, -14.101, 9.267], [7.787, -11.036, 9.267], [8.377, -7.97, 9.267], [-1.77, -9.196, 9.267], [-1.18, -6.131, 9.267], [-0.59, -3.065, 9.267], [11.563, -8.583, 9.267], [1.416, -9.809, 9.267], [2.006, -6.744, 9.267], [2.596, -3.678, 9.267], [7.197, -14.101, 7.211], [7.787, -11.036, 7.211], [8.377, -7.97, 7.211], [4.012, -13.488, 7.211], [-1.18, -6.131, 7.211], [-0.59, -3.065, 7.211], [11.563, -8.583, 7.211], [1.416, -9.809, 7.211], [2.006, -6.744, 7.211], [2.596, -3.678, 7.211], [-1.77, -9.196, 7.211], [4.602, -10.422, 7.211], [5.192, -7.357, 7.211], [5.781, -4.292, 7.211], [7.079, -6.131, 7.0], [2.714, -11.649, 7.0], [3.304, -8.583, 7.0], [3.894, -5.518, 7.0], [5.31, -15.327, 7.0], [5.899, -12.262, 7.0], [6.489, -9.196, 7.0], [1.298, -1.839, 7.0], [-3.068, -7.357, 7.0], [9.085, -12.875, 7.0], [9.675, -9.809, 7.0], [-0.472, -11.036, 7.0], [0.118, -7.97, 7.0], [0.708, -4.905, 7.0]]}, "structure_after_dft": {"cell_A": [[-4.955, -8.583, 0.0], [11.563, -8.583, 0.0], [0.0, 0.0, 29.68]], "symbols": ["Mo", "Se", "Se", "Mo", "Se", "Se", "Mo", "Se", "Se", "Mo", "Se", "Se", "Mo", "Se", "Se", "Mo", "Se", "Se", "Mo", "Se", "Se", "Mo", "Se", "Se", "Mo", "Se", "Se", "Mo", "Se", "Se", "Mo", "Se", "Se", "Mo", "Se", "Se", "Mo", "Se", "Se", "Mo", "Se", "Se", "Mo", "Se", "Se", "Ta", "Ta", "Ta", "Ta", "Ta", "Ta", "Ta", "Ta", "Ta", "Ta", "Ta", "Ta", "Ta", "Ta", "C", "C", "C", "C", "C", "C", "C", "C", "C", "C", "C", "C", "C", "C", "Ta", "Ta", "Ta", "Ta", "Ta", "Ta", "Ta", "Ta", "Ta", "Ta", "Ta", "Ta", "Ta", "Ta", "C", "C", "C", "C", "C", "C", "C", "C", "C", "C", "C", "C", "C", "C", "Ta", "Ta", "Ta", "Ta", "Ta", "Ta", "Ta", "Ta", "Ta", "Ta", "Ta", "Ta", "Ta", "Ta", "C", "C", "C", "C", "C", "C", "C", "C", "C", "C", "C", "C", "C", "C", "Ta", "Ta", "Ta", "Ta", "Ta", "Ta", "Ta", "Ta", "Ta", "Ta", "Ta", "Ta", "Ta", "Ta", "C", "C", "C", "C", "C", "C", "C", "C", "C", "C", "C", "C", "C", "C", "Ta", "Ta", "Ta", "Ta", "Ta", "Ta", "Ta", "Ta", "Ta", "Ta", "Ta", "Ta", "Ta", "Ta", "C", "C", "C", "C", "C", "C", "C", "C", "C", "C", "C", "C", "C", "C"], "positions_A": [[1.347, -12.715, 20.719], [1.352, -10.843, 22.407], [1.283, -10.762, 19.072], [-0.359, -9.906, 20.806], [-0.391, -8.012, 22.484], [-0.363, -8.01, 19.177], [-2.036, -7.088, 20.788], [-2.051, -5.148, 22.398], [-1.93, -5.246, 19.077], [6.233, -15.657, 20.665], [6.26, -13.726, 22.29], [6.328, -13.778, 18.968], [4.651, -12.738, 20.616], [4.656, -10.852, 22.296], [4.578, -10.779, 18.962], [2.962, -9.86, 20.72], [2.991, -7.997, 22.444], [2.905, -7.907, 19.134], [1.287, -7.043, 20.85], [1.294, -5.124, 22.483], [1.339, -5.17, 19.175], [-0.355, -4.225, 20.772], [-0.425, -2.282, 22.37], [-0.345, -2.38, 19.036], [7.929, -12.8, 20.647], [7.886, -10.866, 22.272], [7.897, -10.895, 18.945], [6.254, -9.873, 20.613], [6.291, -7.999, 22.329], [6.18, -7.907, 19.013], [4.605, -6.994, 20.763], [4.682, -5.102, 22.43], [4.617, -5.072, 19.12], [2.971, -4.178, 20.822], [2.92, -2.267, 22.454], [2.956, -2.3, 19.128], [1.265, -1.367, 20.746], [1.216, 0.557, 22.393], [1.288, 0.506, 19.078], [9.537, -9.935, 20.629], [9.521, -8.018, 22.296], [9.508, -8.015, 18.982], [7.898, -7.01, 20.649], [7.984, -5.112, 22.31], [7.942, -5.084, 18.99], [-1.757, -9.19, 15.929], [-1.19, -6.107, 15.948], [-0.572, -3.033, 15.964], [0.033, 0.014, 15.932], [1.408, -9.834, 15.953], [2.014, -6.752, 15.936], [2.59, -3.668, 15.931], [3.966, -13.501, 15.946], [4.592, -10.442, 15.98], [5.216, -7.379, 15.946], [5.748, -4.311, 15.929], [7.164, -14.089, 15.957], [7.799, -11.023, 15.984], [8.415, -7.973, 15.944], [9.689, -9.802, 16.081], [5.314, -15.322, 16.079], [5.889, -12.261, 16.076], [6.495, -9.208, 16.077], [1.311, -1.826, 16.086], [-3.052, -7.34, 16.074], [9.08, -12.86, 16.074], [3.876, -5.53, 16.081], [-0.474, -11.042, 16.084], [0.13, -7.968, 16.073], [0.7, -4.895, 16.077], [7.066, -6.145, 16.082], [2.701, -11.664, 16.082], [3.306, -8.6, 16.075], [1.298, -1.839, 13.833], [-3.068, -7.357, 13.833], [9.085, -12.875, 13.833], [9.675, -9.809, 13.833], [-0.472, -11.036, 13.833], [0.118, -7.97, 13.833], [0.708, -4.905, 13.833], [7.079, -6.131, 13.833], [2.714, -11.649, 13.833], [3.304, -8.583, 13.833], [3.894, -5.518, 13.833], [5.31, -15.327, 13.833], [5.899, -12.262, 13.833], [6.489, -9.196, 13.833], [7.787, -11.036, 13.836], [8.377, -7.97, 13.836], [4.012, -13.488, 13.836], [4.602, -10.422, 13.836], [-0.59, -3.065, 13.836], [-4.956, -8.583, 13.836], [7.197, -14.101, 13.836], [2.006, -6.744, 13.836], [2.596, -3.678, 13.836], [-1.77, -9.196, 13.836], [-1.18, -6.131, 13.836], [5.192, -7.357, 13.836], [0.826, -12.875, 13.836], [1.416, -9.809, 13.836], [-0.59, -3.065, 11.609], [-4.956, -8.583, 11.609], [7.197, -14.101, 11.609], [7.787, -11.036, 11.609], [2.596, -3.678, 11.609], [-1.77, -9.196, 11.609], [-1.18, -6.131, 11.609], [5.192, -7.357, 11.609], [5.781, -4.292, 11.609], [1.416, -9.809, 11.609], [2.006, -6.744, 11.609], [8.377, -7.97, 11.609], [4.012, -13.488, 11.609], [4.602, -10.422, 11.609], [5.899, -12.262, 11.612], [6.489, -9.196, 11.612], [7.079, -6.131, 11.612], [2.714, -11.649, 11.612], [9.085, -12.875, 11.612], [9.675, -9.809, 11.612], [5.31, -15.327, 11.612], [0.118, -7.97, 11.612], [0.708, -4.905, 11.612], [1.298, -1.839, 11.612], [-3.068, -7.357, 11.612], [3.304, -8.583, 11.612], [3.894, -5.518, 11.612], [-0.472, -11.036, 11.612], [9.085, -12.875, 9.4], [9.675, -9.809, 9.4], [5.31, -15.327, 9.4], [5.899, -12.262, 9.4], [0.708, -4.905, 9.4], [1.298, -1.839, 9.4], [-3.068, -7.357, 9.4], [3.304, -8.583, 9.4], [3.894, -5.518, 9.4], [-0.472, -11.036, 9.4], [0.118, -7.97, 9.4], [6.489, -9.196, 9.4], [7.079, -6.131, 9.4], [2.714, -11.649, 9.4], [4.012, -13.488, 9.386], [4.602, -10.422, 9.386], [5.192, -7.357, 9.386], [5.781, -4.292, 9.386], [7.197, -14.101, 9.386], [7.787, -11.036, 9.386], [8.377, -7.97, 9.386], [-1.77, -9.196, 9.386], [-1.18, -6.131, 9.386], [-0.59, -3.065, 9.386], [11.563, -8.583, 9.386], [1.416, -9.809, 9.386], [2.006, -6.744, 9.386], [2.596, -3.678, 9.386], [7.197, -14.101, 7.299], [7.787, -11.036, 7.299], [8.377, -7.97, 7.299], [4.012, -13.488, 7.299], [-1.18, -6.131, 7.299], [-0.59, -3.065, 7.299], [11.563, -8.583, 7.299], [1.416, -9.809, 7.299], [2.006, -6.744, 7.299], [2.596, -3.678, 7.299], [-1.77, -9.196, 7.299], [4.602, -10.422, 7.299], [5.192, -7.357, 7.299], [5.781, -4.292, 7.299], [7.079, -6.131, 7.115], [2.714, -11.649, 7.115], [3.304, -8.583, 7.115], [3.894, -5.518, 7.115], [5.31, -15.327, 7.115], [5.899, -12.262, 7.115], [6.489, -9.196, 7.115], [1.298, -1.839, 7.115], [-3.068, -7.357, 7.115], [9.085, -12.875, 7.115], [9.675, -9.809, 7.115], [-0.472, -11.036, 7.115], [0.118, -7.97, 7.115], [0.708, -4.905, 7.115]]}}], "notes_on_the_results": {"notes": ["some of the sheet's atoms lie about a bond's length from the contact's, so mixed states may lie in its gap"]}, "run_times": ["starting structure from the learned potential PET-MAD, 2 runs (157 to 185 atoms): 59 to 80 s each on 16 vCPUs (AMD EPYC).", "r²SCAN+rVV10 relaxation in our DFT code, 2 runs (157 to 185 atoms): 904 to 1,466 s each on 60 vCPUs (AMD EPYC).", "r²SCAN+rVV10 single point in our DFT code, 2 runs (157 to 185 atoms): 313 to 356 s each on 60 vCPUs (AMD EPYC).", "r²SCAN+rVV10 single points on the whole and its two parts in our DFT code, 2 runs (157 to 185 atoms): 199 to 308 s each on 60 vCPUs (AMD EPYC)."]}